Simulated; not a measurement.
{"material": "amorphous SiO₂/largely crystalline HfO₂ with an oxide layer of 50% Ce and 50% Nb", "family": "dipole layers between amorphous silica and largely crystalline hafnia", "design": {"dopant": "Nb", "codopant": "Ce", "share": 50}, "added_cations_1e14_per_cm2": {"Ce": 3.63, "Nb": 3.63}, "method": "Learned potentials made this structure. NEP89 quenched the two films, and PET-MAD relaxed them, and then, with every mass set to 25 u, melted the middle of the stack at 5000 K, held it at 3200 K for 4.5 ps, cooled it to 1400 K in 9 ps and then to 100 K, and relaxed it. r²SCAN at 500 eV (PAW, Γ point, dipole correction) then relaxed it for up to 12 steps, towards 0.12 eV/Å. Atoms tagged 0 stayed where the potentials put them, and those tagged 2 moved as one body. The undoped stacks' and crystalline oxides' values were calculated beforehand in the DFT code, with the same PAW files. A threshold shift is the vacuum step of a blank, which is the same stack with a layer of HfO₂, less this stack's.", "check_against_measurements": "This method missed its check: for six elements, differences between mean shifts were 0.32 V off, where 0.25 was allowed and predicting no change gives 0.44. That supports a large change's direction, and not its size. The other quantities are unchecked. No measured shift was compared for Ce. No measured shift was compared for Nb.", "limits": "There is no silicon channel, gate metal or fixed charge, and the layer was put at the interface by hand. The potentials have no explicit long-range electrostatics. PET-MAD's energies favour large dipoles more than r²SCAN's do, so it probably exaggerates differences between layers. The slab's free faces can set its gap. The melt's height is fixed by an assumed volume for each oxide, which the added thickness mostly repeats.", "note": "This is one small glass. Its step scatters from glass to glass by 0.6 to 1.2 V, depending on the layer, so only the mean of many is a prediction. A state's shares are as the DFT code divides it among the atoms, and another division would give other shares.", "zero_of_the_shifts": "The blank only adds HfO₂ to HfO₂, which should shift nothing, yet its vacuum step lies 0.26 ± 0.05 V from that of the stack with no layer, for an unknown cause. So the zero of these shifts is unsure by about that much, and those from the blank were mostly more negative than the measured ones.", "threshold_shift_of_all_cells_V": {"mean": -0.477, "standard_error": 0.052, "cells": 123, "mean_from_the_stack_with_no_layer": -0.204}, "r2SCAN": {"vacuum_step_hafnia_less_silica_eV": -0.22, "slab_gap_eV": 0.649, "highest_filled_state_shares": {"O": 0.95, "Si": 0.0, "Hf": 0.05, "Nb": 0.0, "Ce": 0.0}, "lowest_empty_state_shares": {"O": 0.04, "Si": 0.0, "Hf": 0.0, "Nb": 0.0, "Ce": 0.96}, "threshold_shift_V": -0.871, "largest_force_left_eV_per_angstrom": 0.084, "dopants": {"Ce": {"effective_coordination_number": 4.99, "oxygen_bond_angstrom": 2.237, "share_of_its_oxygens_on_Si": 0.37, "share_of_its_oxygens_on_Hf": 0.58}, "Nb": {"effective_coordination_number": 5.01, "oxygen_bond_angstrom": 1.95, "share_of_its_oxygens_on_Si": 0.05, "share_of_its_oxygens_on_Hf": 0.79}}, "Si_O_Si_bridges": 44, "oxygens_on_one_Si": 8, "O_O_bonds": 0}, "structure_from_the_learned_potentials": {"cell_angstrom": [10.5, 10.5, 30.0], "elements": "O O O Si O O Si Si O O O O O O Si O O Si Si O O O Si O O Si Si Si Si O O O Si Si O O O O O O O O O Si O Si O O O O O O Si Si Si O Si O Si O Si O O Si O Si Si O O O O O O O Hf Hf O O O Hf O O O Hf O Hf Hf O O O O Hf O Hf O O Hf O Hf O Hf O O Hf O Hf O O O O O O Hf O O O O Hf Hf Hf O O O O O Hf O Hf O O O Hf Hf Hf O O Hf O Hf O O O O O O O Nb O Ce O O Ce Ce Nb O O O O O O O O O Nb O O O O Nb Ce", "tags": "01010100010011000111100111110000001010000111001100110011100000001111001121211112211112222111111121111222212212222111221122211112121121122122112111111111111111111111111111", "positions_angstrom": [[1.491, 1.993, 8.914], [2.174, 4.337, 10.372], [9.067, 2.102, 5.408], [4.776, 8.99, 11.805], [9.126, 8.83, 7.566], [5.022, 6.917, 15.008], [10.117, 4.784, 8.29], [3.852, 3.66, 6.577], [1.049, 8.034, 7.633], [4.366, 8.378, 10.408], [8.272, 7.332, 5.565], [5.706, 0.946, 8.135], [7.572, 2.047, 9.938], [0.29, 10.214, 8.778], [5.2, 6.271, 7.192], [8.322, 10.027, 5.371], [3.523, 3.583, 8.137], [0.803, 0.824, 9.774], [1.268, 5.713, 10.44], [5.039, 6.49, 19.92], [8.843, 8.518, 11.816], [2.605, 4.09, 5.665], [10.39, 8.672, 8.568], [1.975, 0.198, 10.709], [3.057, 1.306, 15.204], [8.643, 1.864, 11.181], [7.707, 9.627, 11.429], [9.512, 3.676, 13.479], [1.323, 4.971, 6.039], [8.034, 4.657, 5.762], [4.728, 7.453, 6.186], [4.507, 6.543, 8.639], [7.152, 0.854, 8.886], [3.943, 8.838, 6.482], [4.282, 0.028, 11.903], [4.949, 4.838, 6.487], [10.351, 5.092, 9.831], [9.481, 3.463, 7.586], [6.614, 1.457, 5.689], [8.233, 0.871, 7.667], [0.058, 4.29, 5.3], [7.346, 9.986, 9.84], [8.929, 2.482, 14.419], [3.55, 7.691, 9.214], [1.112, 4.947, 7.667], [1.286, 8.006, 6.02], [10.091, 1.421, 10.626], [3.661, 2.211, 10.371], [4.82, 10.1, 6.055], [6.773, 6.34, 7.453], [0.654, 3.759, 13.696], [10.346, 7.978, 9.984], [9.26, 3.594, 5.969], [5.319, 1.043, 6.545], [2.665, 3.084, 9.408], [5.137, 8.234, 17.548], [3.148, 1.086, 11.413], [9.29, 6.03, 7.65], [9.034, 8.709, 5.941], [0.013, 8.662, 5.292], [8.076, 6.075, 6.569], [2.578, 8.879, 5.631], [1.52, 6.485, 5.542], [8.101, 0.973, 6.044], [6.364, 8.975, 12.116], [3.746, 6.921, 14.032], [10.419, 8.017, 11.626], [0.585, 6.435, 11.794], [3.565, 8.89, 8.061], [4.25, 2.17, 6.149], [3.968, 8.148, 12.935], [8.099, 0.586, 12.057], [6.709, 5.326, 24.002], [7.512, 3.978, 21.043], [3.997, 5.563, 24.102], [2.447, 8.742, 20.049], [9.64, 8.514, 18.279], [3.063, 9.467, 21.974], [8.454, 9.804, 15.212], [4.113, 1.66, 24.141], [8.021, 0.211, 24.144], [0.073, 5.648, 18.814], [4.68, 3.301, 20.898], [9.214, 8.981, 20.248], [6.235, 0.6, 14.434], [6.778, 7.253, 23.315], [1.214, 3.519, 22.532], [5.075, 7.276, 24.535], [10.294, 3.443, 24.121], [6.523, 10.366, 16.838], [10.243, 5.113, 16.41], [9.354, 6.707, 17.393], [8.069, 5.974, 18.918], [0.491, 1.443, 19.473], [8.014, 1.35, 21.85], [5.25, 5.602, 17.339], [9.371, 9.034, 23.937], [2.432, 8.112, 18.114], [3.586, 5.149, 20.362], [9.162, 5.218, 13.824], [7.904, 2.247, 19.966], [7.837, 8.011, 24.708], [8.124, 6.136, 22.171], [8.987, 5.063, 23.695], [5.504, 1.91, 22.708], [5.436, 3.629, 17.34], [2.527, 2.07, 23.059], [4.707, 5.35, 22.287], [0.767, 9.876, 20.547], [2.142, 4.976, 23.539], [2.791, 10.452, 24.301], [8.296, 8.967, 22.226], [6.199, 3.832, 22.553], [1.16, 2.882, 18.046], [2.418, 6.918, 21.035], [1.933, 4.134, 20.81], [10.07, 6.723, 24.181], [3.986, 8.89, 23.771], [5.756, 9.975, 18.674], [6.333, 6.879, 18.573], [4.444, 3.61, 24.616], [5.305, 10.471, 24.261], [7.832, 3.25, 23.6], [4.693, 1.331, 17.76], [10.008, 7.265, 20.778], [9.192, 5.3, 20.457], [2.468, 1.481, 20.278], [9.198, 1.755, 23.478], [0.761, 10.304, 15.152], [0.019, 0.305, 24.089], [7.54, 7.256, 16.677], [3.524, 6.959, 16.996], [6.641, 0.07, 22.635], [10.16, 9.852, 16.752], [3.973, 9.953, 19.499], [2.69, 7.303, 23.997], [1.5, 0.174, 22.568], [2.758, 5.624, 18.432], [1.106, 6.781, 22.79], [5.611, 8.724, 22.368], [0.197, 1.745, 21.906], [10.358, 5.047, 22.154], [0.648, 8.75, 22.904], [6.824, 3.17, 18.592], [8.9, 3.218, 12.014], [4.346, 9.721, 15.399], [1.25, 4.639, 17.704], [10.319, 7.7, 15.859], [2.798, 3.399, 14.276], [6.02, 0.955, 20.125], [9.659, 3.224, 19.816], [0.516, 6.131, 14.547], [6.476, 8.678, 15.416], [4.908, 1.042, 15.766], [3.195, 5.54, 13.43], [0.894, 0.211, 17.997], [9.106, 1.104, 16.901], [2.574, 7.549, 15.047], [7.142, 8.706, 19.463], [2.242, 6.897, 9.809], [4.519, 3.187, 15.487], [6.644, 2.362, 16.151], [3.897, 3.482, 18.661], [4.18, 1.892, 19.728], [2.559, 1.702, 12.76], [0.85, 8.806, 12.64], [2.239, 5.07, 16.004], [9.108, 0.555, 19.616], [7.972, 1.221, 15.45], [2.338, 9.946, 14.107]]}, "structure_after_r2SCAN": {"cell_angstrom": [10.5, 10.5, 30.0], "elements": "O O O Si O O Si Si O O O O O O Si O O Si Si O O O Si O O Si Si Si Si O O O Si Si O O O O O O O O O Si O Si O O O O O O Si Si Si O Si O Si O Si O O Si O Si Si O O O O O O O Hf Hf O O O Hf O O O Hf O Hf Hf O O O O Hf O Hf O O Hf O Hf O Hf O O Hf O Hf O O O O O O Hf O O O O Hf Hf Hf O O O O O Hf O Hf O O O Hf Hf Hf O O Hf O Hf O O O O O O O Nb O Ce O O Ce Ce Nb O O O O O O O O O Nb O O O O Nb Ce", "tags": "01010100010011000111100111110000001010000111001100110011100000001111001121211112211112222111111121111222212212222111221122211112121121122122112111111111111111111111111111", "positions_angstrom": [[1.491, 1.993, 8.914], [2.16, 4.331, 10.376], [9.067, 2.102, 5.408], [4.626, 9.004, 11.862], [9.126, 8.83, 7.566], [4.516, 6.922, 15.168], [10.117, 4.784, 8.29], [3.852, 3.66, 6.577], [1.049, 8.034, 7.633], [4.25, 8.386, 10.453], [8.272, 7.332, 5.565], [5.706, 0.946, 8.135], [7.508, 2.045, 9.94], [0.294, 10.202, 8.838], [5.2, 6.271, 7.192], [8.322, 10.027, 5.371], [3.523, 3.583, 8.137], [0.756, 0.865, 9.802], [1.238, 5.701, 10.455], [4.45, 6.556, 19.976], [8.688, 8.424, 11.746], [2.605, 4.09, 5.665], [10.39, 8.672, 8.568], [1.874, 0.283, 10.822], [2.56, 1.386, 15.246], [8.557, 1.84, 11.189], [7.593, 9.588, 11.41], [9.131, 3.701, 13.544], [1.323, 4.971, 6.039], [8.034, 4.657, 5.762], [4.728, 7.453, 6.186], [4.507, 6.543, 8.639], [7.152, 0.854, 8.886], [3.943, 8.838, 6.482], [4.148, 0.043, 11.979], [4.949, 4.838, 6.487], [10.336, 5.057, 9.834], [9.481, 3.463, 7.586], [6.614, 1.457, 5.689], [8.233, 0.871, 7.667], [0.058, 4.29, 5.3], [7.291, 9.971, 9.818], [8.412, 2.587, 14.478], [3.524, 7.681, 9.215], [1.112, 4.947, 7.667], [1.286, 8.006, 6.02], [10.016, 1.483, 10.6], [3.658, 2.198, 10.366], [4.82, 10.1, 6.055], [6.773, 6.34, 7.453], [0.252, 3.746, 13.858], [10.271, 7.929, 9.948], [9.26, 3.594, 5.969], [5.319, 1.043, 6.545], [2.665, 3.083, 9.411], [4.6, 8.28, 17.608], [3.09, 1.159, 11.468], [9.29, 6.03, 7.65], [9.034, 8.709, 5.941], [0.013, 8.662, 5.292], [8.076, 6.075, 6.569], [2.578, 8.879, 5.631], [1.52, 6.485, 5.542], [8.101, 0.973, 6.044], [6.229, 8.998, 12.114], [3.346, 6.979, 14.074], [10.279, 7.966, 11.579], [0.494, 6.424, 11.78], [3.565, 8.89, 8.061], [4.25, 2.17, 6.149], [3.817, 8.162, 12.998], [8.046, 0.531, 12.04], [6.101, 5.353, 24.064], [6.916, 3.997, 21.115], [3.389, 5.59, 24.164], [1.869, 8.801, 20.101], [9.098, 8.568, 18.322], [2.46, 9.503, 22.016], [7.954, 9.852, 15.248], [3.506, 1.687, 24.204], [7.413, 0.238, 24.206], [-0.493, 5.659, 18.879], [4.087, 3.345, 20.928], [8.627, 9.022, 20.322], [5.764, 0.675, 14.482], [6.171, 7.28, 23.378], [0.607, 3.546, 22.595], [4.468, 7.303, 24.597], [9.687, 3.47, 24.183], [6.025, 10.403, 16.885], [9.765, 5.194, 16.453], [8.826, 6.755, 17.485], [7.504, 5.993, 18.952], [-0.092, 1.501, 19.544], [7.424, 1.365, 21.914], [4.711, 5.64, 17.438], [8.764, 9.06, 23.999], [1.902, 8.137, 18.144], [2.977, 5.228, 20.474], [8.8, 5.269, 13.78], [7.323, 2.259, 20.055], [7.23, 8.038, 24.771], [7.516, 6.163, 22.233], [8.379, 5.09, 23.758], [4.896, 1.937, 22.771], [4.899, 3.677, 17.43], [1.92, 2.096, 23.122], [4.1, 5.377, 22.349], [0.178, 9.904, 20.599], [1.535, 5.002, 23.601], [2.184, 10.479, 24.363], [7.688, 8.994, 22.289], [5.591, 3.858, 22.616], [0.555, 2.929, 18.092], [1.818, 6.965, 21.083], [1.338, 4.177, 20.856], [9.462, 6.75, 24.244], [3.379, 8.917, 23.833], [5.182, 10.019, 18.718], [5.778, 6.936, 18.669], [3.836, 3.637, 24.678], [4.697, 10.498, 24.324], [7.224, 3.277, 23.662], [4.174, 1.317, 17.778], [9.389, 7.287, 20.803], [8.572, 5.315, 20.534], [1.876, 1.532, 20.335], [8.591, 1.782, 23.541], [0.343, 10.247, 15.193], [-0.588, 0.332, 24.151], [7.02, 7.293, 16.73], [3.007, 6.973, 17.055], [6.033, 0.097, 22.698], [9.698, 9.89, 16.812], [3.388, 10.023, 19.534], [2.082, 7.33, 24.059], [0.893, 0.2, 22.63], [2.222, 5.655, 18.514], [0.499, 6.808, 22.852], [5.004, 8.751, 22.43], [-0.402, 1.772, 21.954], [9.756, 5.075, 22.209], [0.041, 8.776, 22.967], [6.238, 3.203, 18.691], [8.721, 3.186, 12.043], [3.85, 9.779, 15.406], [0.719, 4.686, 17.798], [9.828, 7.745, 15.931], [2.393, 3.485, 14.335], [5.448, 0.979, 20.177], [9.07, 3.251, 19.888], [0.084, 6.211, 14.656], [6.002, 8.716, 15.488], [4.443, 1.114, 15.821], [2.804, 5.596, 13.46], [0.383, 0.25, 18.077], [8.646, 1.137, 16.93], [2.115, 7.638, 14.991], [6.584, 8.752, 19.511], [2.206, 6.879, 9.801], [4.098, 3.213, 15.535], [6.166, 2.387, 16.261], [3.3, 3.44, 18.636], [3.596, 1.92, 19.785], [2.505, 1.897, 12.75], [0.64, 8.83, 12.592], [1.766, 5.188, 16.071], [8.532, 0.593, 19.653], [7.487, 1.279, 15.509], [1.949, 10.014, 14.142]]}, "run_times": ["melt and quench of 2 cells with the learned potential PET-MAD, 64 runs (170 atoms): 2,594 to 6,460 s each on 4 vCPUs (AMD EPYC, Intel Xeon).", "r²SCAN relaxation, 128 runs (170 atoms): 470 to 13,228 s each on 16 vCPUs (AMD EPYC, Intel Xeon).", "HSE06 single point, 4 runs (170 atoms): 803 to 1,091 s each on 16 vCPUs (AMD EPYC)."]}